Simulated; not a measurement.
{"what": "The passage of one C atom through hexagonal bilayer SiO₂ with no defect.", "series": ["Non-metal atoms through hexagonal bilayer SiO₂ with no defect (the atom changes)", "C atoms through openings in hexagonal bilayer SiO₂ (the opening changes)", "C atoms through sheets with no defect (the sheet changes)"], "method": "Plane-wave PAW DFT in VASP 6.6.1, with Gaussian smearing of 0.01 eV, and a correction of the energy for the cell's dipole. Structures, and every value that names no other method, are from r²SCAN+rVV10 on Γ alone, at its own lattice constant. Structures, paths and vibrations are on quicker settings (450 eV, coarser grids and softer datasets), and the values under energies are single points at 500 eV. At each minimum and top the next lower total moment was tried too. So was the next higher, if the free guest and the empty sheet have that much, if moments were opposed, or if the gap for turning a spin was under 1.2 eV. Where a low-lying state had two or more unpaired electrons on separate atoms, one start with those opposed was tried as well. The values of HSE06+D3(BJ), rev-vdW-DF2, RPBE+D3(0) are single points at those structures, from r²SCAN+rVV10's lowest spin state and any of another total within 0.4 eV, and not their own minima or saddles. D3 is added by the library dftd3, with no three-body term. The periodic cell is neutral, with one guest, and the sheet free-standing, with no substrate or field. Spin is collinear, with no spin–orbit coupling. Energies are static, with no zero-point or thermal terms, except where they say so.", "search": "The learned potential PET-MAD-S 1.6 proposed the structures: it dropped the atom on up to ten spots of each face (or of one, where they're alike) and put it at 16 random places in the sheet, all within 3.2 Å of the cell's middle, and relaxed 4 ways through, of which 2 had their minima relaxed in DFT. The minima and tops given here were then relaxed in r²SCAN+rVV10, with every atom free and the cell fixed, by our own optimiser. A hop's images were roughly relaxed across it, each with a spring to its proposed place, and its saddle was then converged with no spring. A saddle's order was tested only in the guest's own vibrations. The atom was also dropped on any of the usual sites that those lacked in r²SCAN+rVV10 itself, and straight over the potential's best landing if that lay within the sheet and no other drop had reached it. The potential disfavours an unbonded atom, so DFT also followed the way straight through the widest channel. The path is the lowest over all those hops, which may be joined through copies by symmetry. Hops that looked far lower than the highest weren't climbed. No path was tried on which the atom stays behind in place of one of the sheet's, or carries one away, so a lower route may exist.", "lab_check": "This kind missed its only measured barrier: r²SCAN+rVV10 gives 4.2 eV for H through flat graphene, four times the 1.0 eV that one lab infers for it (Sun et al., arXiv:1912.09220), perhaps of another process. H's binding to graphene is within 3% of a value inferred from its lifetime on graphite, and Si's bond in graphene's vacancy within 4% of its imaged length. Six of seven observed sites or moments are right. The exception is H on h-BN, which is seen on B in a thin film, and here rests unbonded. Nothing is checked for the chalcogenides, or for a barrier at a defect.", "known_errors": "The search can miss a lower path or minimum. Two random cases that were searched again, harder and from another seed, gave the same within 1 meV, which is too few to say how often. The cell's size is still untested for atoms. The other functionals are at the main one's lattice constant, so part of their spread is strain. In graphene and h-BN, RPBE gains about 0.8 eV for each Å by which the sheet's bonds lengthen in all, which can be most of a low barrier, and rev-vdW-DF2 a third of that. ", "definitions": "A minimum counts if the guest has pulled none of the sheet's atoms from its place, or else only where no other was found. A landing is the lowest such one that an atom dropped from that side relaxed into, which can lie within the sheet, or any lower one on the paths at over 2.6 Å from the middle on that side, if the way from there has the same top. A barrier is the path's top over that landing, so it leaves out the energy to get away again afterwards. The binding energy is the free atom's and the empty sheet's, less that of the deepest minimum that counts, which needn't lie on the path. A height is over the sheet's middle plane, as that lies about the atom.", "empty_sheet": {"cell": "Si28O56", "lattice_constant_A": 5.261, "faces_are_alike": true, "widest_straight_channel_radius_to_the_nuclei_A": 2.61, "cell_moment_muB": 0, "gap_between_the_cells_levels_at_Γ_eV": {"r²SCAN+rVV10": 6.09, "HSE06+D3(BJ)": 7.34}}, "free_atom_moment_muB": {"r²SCAN+rVV10": 2.0, "HSE06+D3(BJ)": 2.0, "rev-vdW-DF2": 2.0, "RPBE+D3(0)": 2.0}, "outcome": "There is no barrier to give, as no path gave a reliable top. The roughly relaxed images of a path with no reliable top rise to about 1.9 eV over the upper landing, in r²SCAN+rVV10 on the quicker settings, though they may have skipped a higher point, or lie over a lower way.", "energies": {"binding_energy_eV": {"r²SCAN+rVV10": 1.98, "HSE06+D3(BJ)": 2.03, "rev-vdW-DF2": 2.01, "RPBE+D3(0)": 1.92}}, "agreement": {"binding_energy": "The 4 functionals span 0.11 eV (6% of r²SCAN+rVV10's value), and agree on the sign."}, "landing_from_above": {"height_A": 2.53, "nearest_neighbours_A": {"O": [1.32], "Si": [1.8]}, "moment_in_the_guest's_paw_sphere_muB": 0.81, "guest_bader_charge_e": -0.14, "largest_move_of_a_sheet_atom_A": 0.99, "sheet_bonds_opened": ["O–Si from 1.61 to 2.84 Å"], "cell_moment_muB": {"r²SCAN+rVV10": 2.0, "HSE06+D3(BJ)": 2.0, "rev-vdW-DF2": 2.0, "RPBE+D3(0)": 2.0}, "gap_between_the_cells_levels_at_Γ_eV": {"r²SCAN+rVV10": 2.77, "HSE06+D3(BJ)": 3.68}}, "held_in_the_widest_channel": {"about": "In r²SCAN+rVV10 on the quicker settings, with the atom held at the height at which that is narrowest, and all else roughly relaxed on a spring. It needn't be a minimum or a saddle.", "over_the_free_atom_eV": -0.24}, "lower_minimum_with_an_atom_of_the_sheet_out_of_its_place": {"under_the_deepest_that_counts_on_the_quicker_settings_eV": 0.76, "height_A": 0.0, "from_the_axis_A": 3.41, "nearest_neighbours_A": {"O": [1.25], "Si": [1.88, 1.88]}, "sheet_bonds_opened": ["O–Si from 1.61 to 2.57 Å", "O–Si from 1.61 to 2.57 Å"]}, "structures": {"about": "Cartesian positions in Å, from r²SCAN+rVV10, of the guest and then of 24 of the sheet's atoms about its way.", "cell": [[13.154, 4.557, 0.0], [-10.523, 9.113, 0.0], [0.0, 0.0, 18.0]], "empty": ["Si 0.00 3.04 1.61", "O 0.00 3.04 0.00", "Si 0.00 3.04 -1.61", "Si 2.63 1.52 1.61", "O 2.63 1.52 0.00", "Si 2.63 1.52 -1.61", "O 1.33 2.30 2.15", "O 1.30 2.26 -2.15", "O 2.61 0.00 2.15", "O 2.65 0.00 -2.15", "O -1.30 2.26 2.15", "O -1.33 2.30 -2.15", "O 3.96 2.26 2.15", "O 3.94 2.30 -2.15", "Si 0.00 -3.04 1.61", "O 0.00 -3.04 0.00", "Si 0.00 -3.04 -1.61", "O -1.30 -2.26 2.15", "O -1.33 -2.30 -2.15", "Si 2.63 -1.52 1.61", "O 2.63 -1.52 0.00", "Si 2.63 -1.52 -1.61", "O 1.33 -2.30 2.15", "O 1.30 -2.26 -2.15"], "landing_from_above": ["C 2.28 0.42 2.69", "Si -0.21 3.21 1.58", "O -0.16 3.13 -0.03", "Si -0.04 3.07 -1.63", "Si 2.53 1.95 1.77", "O 2.59 1.70 0.17", "Si 2.61 1.58 -1.44", "O 1.26 2.87 2.15", "O 1.31 2.31 -2.05", "O 3.02 -0.68 2.73", "O 2.63 0.02 -1.85", "O -1.36 2.24 2.13", "O -1.31 2.27 -2.22", "O 3.90 2.69 2.20", "O 3.93 2.30 -2.04", "Si -0.07 -3.23 1.65", "O -0.04 -3.15 0.04", "Si 0.01 -3.07 -1.57", "O -1.33 -2.40 2.18", "O -1.29 -2.32 -2.15", "Si 2.73 -1.99 1.79", "O 2.69 -1.58 0.23", "Si 2.65 -1.52 -1.40", "O 1.33 -2.64 2.22", "O 1.34 -2.26 -1.97"]}, "run_times": ["r²SCAN+rVV10 relaxations of the perfect sheet's unit in VASP, at eight lattice constants (12 atoms): 2,775 s on 8 vCPUs (AMD EPYC).", "r²SCAN+rVV10 relaxation in VASP, with any trials of other spin states, 9 runs (84 to 85 atoms): 562 to 18,218 s each on 16 vCPUs (AMD EPYC, Intel Xeon).", "a search for resting places and paths, by the learned potential PET-MAD-S 1.6 (85 atoms): 980 s on 8 vCPUs (Intel Xeon).", "r²SCAN+rVV10 relaxation of one image across its path, in VASP, 99 runs (85 atoms): 674 to 9,398 s each on 16 vCPUs (AMD EPYC, Intel Xeon).", "r²SCAN+rVV10 search for a saddle in VASP, with the guest's vibrations and any trials of other spin states there, 10 runs (85 atoms): 1,663 to 17,290 s each on 16 vCPUs (AMD EPYC, Intel Xeon).", "r²SCAN+rVV10 search for a saddle in VASP, which didn't settle, 4 runs (85 atoms): 7,885 to 18,253 s each on 16 vCPUs (AMD EPYC, Intel Xeon).", "r²SCAN+rVV10 search for the lowest crossing of two spin states, in VASP, 3 runs (85 atoms): 12,390 to 16,321 s each on 16 vCPUs (AMD EPYC).", "single points in VASP, with any trials of other spin states, by r²SCAN+rVV10, rev-vdW-DF2, RPBE+D3(0), 3 runs (84 to 85 atoms): 644 to 4,491 s each on 16 vCPUs (AMD EPYC, Intel Xeon).", "single points in VASP, with any trials of other spin states, by r²SCAN+rVV10, HSE06+D3(BJ), 3 runs (84 to 85 atoms): 429 to 1,974 s each on 32 vCPUs (AMD EPYC, Intel Xeon).", "single points in VASP, with any trials of other spin states, by r²SCAN+rVV10 (84 atoms): 373 s on 16 vCPUs (Intel Xeon).", "the guest's vibrations by finite differences, in r²SCAN+rVV10, in VASP (85 atoms): 2,050 s on 16 vCPUs (AMD EPYC).", "single points in VASP, with any trials of other spin states, by r²SCAN+rVV10, rev-vdW-DF2, RPBE+D3(0) (1 atoms): 578 s on 8 vCPUs (AMD EPYC).", "single points in VASP, with any trials of other spin states, by r²SCAN+rVV10, HSE06+D3(BJ) (1 atoms): 279 s on 8 vCPUs (AMD EPYC).", "single points in VASP, with any trials of other spin states, by r²SCAN+rVV10 (1 atoms): 150 s on 8 vCPUs (AMD EPYC)."]}